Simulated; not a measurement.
{"formula": "GdPaRh2", "space_group": "P2_1/m", "property": "electric field gradients and quadrupole couplings", "method": {"name": "r²SCAN", "program": "dft", "known_error": "In our tests on 74 crystals, none a known magnet or with a U, 83 quadrupole couplings lay typically 10% from the measured ones, but small ones can be far off, and in four salts with nearly degenerate d orbitals Fe's Mössbauer splittings were mostly 1.6 to 3 times too large."}, "notes": ["The gradients are for atoms at rest. Vzz is the tensor's principal value of largest size. A coupling is the size of eQVzz/h, for the isotope's tabulated quadrupole moment Q (Stone, IAEA, INDC(NDS)-0833, 2021). A site's number counts its element's sites in the structure's order.", "Spin–orbit coupling is left out, which can move the gradients at and beside Gd and Pa. In our tests it moved some heavy elements' by next to nothing, and Bi's in Bi₂Se₃ by over half.", "The gradient at Gd is less sure than the known error says: in our tests on three metals, Gd's was 0.4 to 1.6 times the measured one.", "The gradients are those of the magnetic state, whose order, uneven filling of the orbitals or slight distortion can give a site a gradient or an asymmetry that the structure's symmetry forbids. Where it makes a site's atoms differ, the largest is given. An NQR line leaves out the hyperfine field of that order, which would split it.", "The remaining notes are on the crystal's structure and ground state.", "Few compounds of Pa have been made, so a missing competing phase is likelier than usual.", "DFT can miss strong correlation in the 5f bands of protactinium, so the real states at the Fermi level may be quite different.", "r²SCAN can choose the wrong magnetic order in a metal."], "caution": "Some of these results are doubtful; see the notes after them.", "structure": {"cell": {"a": 6.002, "b": 3.973, "c": 7.653, "beta": 108.85}, "sites": [["Gd", "2e", 0.2269, 0.25, 0.4355], ["Pa", "2e", 0.2197, 0.25, 0.9285], ["Rh", "2e", 0.6811, 0.25, 0.2642], ["Rh", "2e", 0.7059, 0.25, 0.8259]], "relaxed_in": "r²SCAN", "starting_structure": "a guess, made by putting other elements into another crystal's structure, and relaxing or resizing it with learned potentials"}, "values": {"sites": {"Gd": {"Vzz_1e21_V_per_m2": -2.86, "asymmetry": 0.98, "isotope": "155Gd", "quadrupole_coupling_size_MHz": 87.9, "highest_NQR_line_MHz": 50.5}, "Pa": {"Vzz_1e21_V_per_m2": null}, "Rh1": {"Vzz_1e21_V_per_m2": -15.1, "asymmetry": 0.14}, "Rh2": {"Vzz_1e21_V_per_m2": -12.3, "asymmetry": 0.25}}}, "ground_state": {"method": "r²SCAN", "program": "dft", "energy_above_hull_meV_per_atom": 0, "magnetic_order": "antiferromagnetic", "kind_of_order_is_decided_in_this_method": false}, "notes_on_the_results": {"notes": ["In 10²¹ V/m², Vzz comes out as −29.0 (asymmetry 0.77) at Pa. That isn't given as a value, since the f shell may be partly filled, and this calculation can't be relied on for which of its orbitals are filled.", "At Rh1 and Rh2, a coarser mesh of k-points may change the gradient by up to a quarter, or by 0.04 × 10²¹ V/m² where it is small.", "Where the asymmetry is near 1, Vzz's sign and axis say little.", "The remaining notes are on the crystal's structure and ground state.", "The magnetic order is undecided, since the lowest states are too close to rank with confidence."]}, "run_times": {"this_property": ["r²SCAN single point with electric field gradients, 2 runs (8 atoms, spin-polarised): 6.0 min (1,008 k-points) and 9.9 min (2,288 k-points) on 16 vCPUs (Intel Xeon)."]}}